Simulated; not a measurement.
{"material": "amorphous SiO₂/largely crystalline HfO₂ with an oxide layer of 75% Y and 25% La", "family": "dipole layers between amorphous silica and largely crystalline hafnia", "design": {"dopant": "Y", "codopant": "La", "share": 25}, "added_cations_1e14_per_cm2": {"La": 1.81, "Y": 5.44}, "method": "Learned potentials made this structure. NEP89 quenched the two films, and PET-MAD relaxed them, and then, with every mass set to 25 u, melted the middle of the stack at 5000 K, held it at 3200 K for 4.5 ps, cooled it to 1400 K in 9 ps and then to 100 K, and relaxed it. r²SCAN at 500 eV (PAW, Γ point, dipole correction) then relaxed it for up to 12 steps, towards 0.12 eV/Å. Atoms tagged 0 stayed where the potentials put them, and those tagged 2 moved as one body. The undoped stacks' and crystalline oxides' values were calculated beforehand in the DFT code, with the same PAW files. A threshold shift is the vacuum step of a blank, which is the same stack with a layer of HfO₂, less this stack's.", "check_against_measurements": "This method missed its check: for six elements, differences between mean shifts were 0.32 V off, where 0.25 was allowed and predicting no change gives 0.44. That supports a large change's direction, and not its size. The other quantities are unchecked. Measured with Y alone, in other stacks: −0.14 V for 0.1 nm of its oxide, and −0.22 V for 0.7 nm (Zheng et al., IEEE Transactions on Electron Devices, 2022).", "limits": "There is no silicon channel, gate metal or fixed charge, and the layer was put at the interface by hand. The potentials have no explicit long-range electrostatics. PET-MAD's energies favour large dipoles more than r²SCAN's do, so it probably exaggerates differences between layers. The slab's free faces can set its gap. The melt's height is fixed by an assumed volume for each oxide, which the added thickness mostly repeats.", "note": "This is one small glass. Its step scatters from glass to glass by 0.6 to 1.2 V, depending on the layer, so only the mean of many is a prediction. A state's shares are as the DFT code divides it among the atoms, and another division would give other shares.", "zero_of_the_shifts": "The blank only adds HfO₂ to HfO₂, which should shift nothing, yet its vacuum step lies 0.26 ± 0.05 V from that of the stack with no layer, for an unknown cause. So the zero of these shifts is unsure by about that much, and those from the blank were mostly more negative than the measured ones.", "threshold_shift_of_all_cells_V": {"mean": -0.357, "standard_error": 0.072, "cells": 128, "mean_from_the_stack_with_no_layer": -0.092}, "r2SCAN": {"vacuum_step_hafnia_less_silica_eV": -1.19, "slab_gap_eV": 4.26, "highest_filled_state_shares": {"O": 0.95, "Si": 0.0, "Hf": 0.03, "Y": 0.01, "La": 0.01}, "lowest_empty_state_shares": {"O": 0.37, "Si": 0.0, "Hf": 0.54, "Y": 0.01, "La": 0.09}, "threshold_shift_V": -0.403, "largest_force_left_eV_per_angstrom": 0.104, "dopants": {"La": {"effective_coordination_number": 4.64, "oxygen_bond_angstrom": 2.397, "share_of_its_oxygens_on_Si": 0.22, "share_of_its_oxygens_on_Hf": 0.67}, "Y": {"effective_coordination_number": 5.19, "oxygen_bond_angstrom": 2.248, "share_of_its_oxygens_on_Si": 0.32, "share_of_its_oxygens_on_Hf": 0.76}}, "Si_O_Si_bridges": 44, "oxygens_on_one_Si": 8, "O_O_bonds": 0}, "structure_from_the_learned_potentials": {"cell_angstrom": [10.5, 10.5, 29.0], "elements": "O O O Si O O Si O O Si Si Si O O Si Si O Si O Si O Si Si Si O O Si O Si O O O Si Si O O Si O O Si O O Si O O O O O O O O O O Si O Si Si O O Si O O O O O O O O Si O O O O O O O Hf Hf Hf Hf Hf Hf O Hf O Hf O O O O Hf O Hf O O O Hf O O Hf O O O O O O Hf Hf O O O O Hf Hf O O O O O O O O O O Hf O O O O O Hf Hf Hf Hf O Hf O Hf O O O O O Hf Y O Y Y O O O Y O Y La Y O O O O O O O La", "tags": "10010000100000111011110111110010001010000100001011110011000110000111010121122221211111121222112222112211111121212121211121222121221122221212122111111111111111111111", "positions_angstrom": [[5.366, 8.193, 10.178], [1.394, 6.51, 7.39], [8.62, 4.161, 5.132], [0.303, 7.041, 10.955], [8.257, 10.079, 8.672], [5.277, 7.773, 5.604], [3.845, 8.242, 6.172], [9.301, 0.424, 6.571], [7.812, 8.49, 10.79], [4.896, 7.31, 8.883], [1.675, 0.043, 8.758], [8.517, 4.153, 8.26], [9.757, 8.275, 7.304], [2.667, 0.768, 7.721], [8.047, 10.015, 10.272], [6.007, 1.809, 10.812], [2.484, 2.957, 14.135], [6.628, 7.547, 6.458], [4.087, 6.129, 9.783], [2.121, 0.782, 11.78], [4.472, 1.791, 10.103], [9.696, 4.524, 13.71], [4.367, 3.67, 6.175], [6.444, 7.805, 11.331], [10.196, 7.764, 16.289], [9.539, 6.322, 11.665], [8.309, 5.319, 11.292], [0.541, 8.442, 11.697], [2.022, 5.938, 6.007], [6.277, 7.185, 8.025], [9.376, 10.445, 11.085], [3.202, 4.806, 6.041], [3.911, 0.792, 6.71], [8.727, 9.536, 7.222], [6.543, 2.686, 9.499], [3.847, 7.892, 7.776], [10.144, 9.668, 12.306], [3.892, 2.138, 5.752], [4.679, 3.568, 7.764], [0.535, 7.675, 8.11], [0.061, 2.708, 6.301], [6.025, 2.408, 12.262], [7.195, 4.681, 5.803], [7.486, 8.92, 6.39], [1.434, 8.998, 8.354], [0.747, 5.16, 5.29], [6.75, 5.931, 15.729], [3.81, 9.864, 5.93], [10.316, 7.182, 9.438], [6.102, 8.279, 12.847], [0.618, 4.339, 12.952], [1.929, 2.388, 11.654], [7.202, 4.192, 7.341], [10.064, 4.243, 5.952], [9.219, 9.14, 13.498], [3.22, 6.084, 11.239], [5.148, 2.332, 8.693], [7.341, 6.294, 5.742], [0.371, 0.977, 8.557], [2.057, 3.633, 12.689], [2.109, 0.095, 10.317], [2.702, 7.331, 5.418], [9.688, 4.899, 7.403], [8.979, 2.593, 8.377], [5.714, 4.137, 5.325], [1.646, 6.188, 10.843], [3.201, 4.622, 12.052], [8.394, 4.772, 9.778], [9.943, 1.676, 7.425], [3.597, 7.246, 12.265], [5.21, 1.019, 7.706], [3.352, 0.383, 12.768], [10.055, 0.946, 23.868], [7.721, 3.76, 17.648], [10.292, 10.132, 20.135], [1.306, 3.339, 21.852], [3.058, 4.756, 22.333], [1.305, 2.094, 23.439], [8.311, 7.338, 23.443], [8.96, 9.303, 16.671], [6.557, 4.758, 22.332], [8.258, 0.337, 19.501], [5.018, 9.686, 17.844], [8.145, 3.529, 19.603], [1.922, 9.05, 14.774], [4.76, 5.794, 19.647], [4.563, 4.055, 15.165], [8.317, 8.588, 21.86], [9.537, 1.959, 18.808], [1.307, 5.867, 22.052], [10.058, 10.003, 22.346], [1.309, 8.588, 21.859], [1.033, 5.474, 19.502], [2.928, 4.875, 20.095], [10.061, 8.635, 23.822], [3.057, 8.637, 23.816], [8.307, 2.092, 23.438], [3.055, 3.389, 23.808], [9.465, 5.982, 14.418], [5.56, 0.947, 16.888], [10.056, 3.388, 23.813], [4.806, 0.618, 22.049], [10.365, 7.193, 20.148], [6.942, 6.213, 11.532], [6.665, 4.939, 20.171], [3.604, 7.463, 19.682], [6.024, 4.189, 16.495], [1.939, 7.878, 16.382], [4.808, 5.871, 22.044], [7.617, 0.447, 17.503], [6.554, 3.388, 23.804], [1.898, 2.084, 17.002], [3.055, 10.005, 22.342], [8.392, 7.132, 19.658], [3.062, 6.194, 23.861], [4.788, 2.613, 17.51], [8.309, 0.615, 22.053], [9.884, 4.555, 20.24], [9.913, 0.401, 16.001], [2.938, 9.988, 20.167], [3.056, 0.948, 23.864], [6.653, 2.296, 15.601], [1.304, 0.616, 22.055], [4.804, 3.345, 21.849], [6.556, 10.006, 22.341], [8.581, 8.832, 18.623], [6.558, 6.195, 23.86], [6.155, 7.381, 19.219], [8.312, 3.339, 21.851], [8.309, 5.868, 22.049], [1.34, 8.63, 19.626], [4.81, 9.085, 19.711], [4.805, 2.094, 23.433], [4.81, 7.341, 23.439], [10.057, 6.193, 23.865], [10.058, 4.754, 22.337], [7.133, 1.915, 19.861], [1.308, 7.34, 23.444], [6.594, 9.882, 20.274], [6.559, 8.637, 23.813], [0.721, 4.485, 17.805], [4.808, 8.593, 21.857], [6.554, 0.948, 23.862], [10.101, 5.703, 16.447], [8.75, 2.193, 16.51], [8.875, 6.147, 18.081], [3.896, 8.778, 13.701], [5.732, 7.493, 16.882], [1.537, 7.029, 18.308], [9.741, 3.701, 15.153], [7.328, 8.671, 15.779], [2.732, 4.02, 16.349], [4.768, 5.401, 17.706], [7.882, 7.492, 14.028], [1.303, 1.4, 19.031], [4.784, 2.248, 13.945], [8.505, 4.281, 12.576], [1.542, 5.928, 15.826], [0.791, 0.298, 12.697], [3.89, 7.744, 15.822], [6.765, 0.375, 10.742], [1.458, 9.576, 17.822], [4.447, 0.515, 15.297], [1.605, 0.741, 15.122]]}, "structure_after_r2SCAN": {"cell_angstrom": [10.5, 10.5, 29.0], "elements": "O O O Si O O Si O O Si Si Si O O Si Si O Si O Si O Si Si Si O O Si O Si O O O Si Si O O Si O O Si O O Si O O O O O O O O O O Si O Si Si O O Si O O O O O O O O Si O O O O O O O Hf Hf Hf Hf Hf Hf O Hf O Hf O O O O Hf O Hf O O O Hf O O Hf O O O O O O Hf Hf O O O O Hf Hf O O O O O O O O O O Hf O O O O O Hf Hf Hf Hf O Hf O Hf O O O O O Hf Y O Y Y O O O Y O Y La Y O O O O O O O La", "tags": "10010000100000111011110111110010001010000100001011110011000110000111010121122221211111121222112222112211111121212121211121222121221122221212122111111111111111111111", "positions_angstrom": [[5.385, 8.231, 10.138], [1.394, 6.51, 7.39], [8.62, 4.161, 5.132], [0.366, 7.094, 10.954], [8.257, 10.079, 8.672], [5.277, 7.773, 5.604], [3.845, 8.242, 6.172], [9.301, 0.424, 6.571], [7.886, 8.454, 10.704], [4.896, 7.31, 8.883], [1.675, 0.043, 8.758], [8.517, 4.153, 8.26], [9.757, 8.275, 7.304], [2.667, 0.768, 7.721], [8.123, 10.003, 10.276], [6.17, 1.835, 10.726], [2.636, 3.072, 13.969], [6.628, 7.547, 6.458], [4.151, 6.102, 9.718], [2.212, 0.86, 11.703], [4.57, 1.827, 10.148], [9.928, 4.649, 13.514], [4.367, 3.67, 6.175], [6.497, 7.821, 11.24], [10.496, 7.837, 16.01], [9.567, 6.384, 11.627], [8.358, 5.346, 11.254], [0.593, 8.473, 11.733], [2.022, 5.938, 6.007], [6.277, 7.185, 8.025], [9.417, 10.422, 11.149], [3.202, 4.806, 6.041], [3.911, 0.792, 6.71], [8.727, 9.536, 7.222], [6.616, 2.645, 9.363], [3.847, 7.892, 7.776], [10.287, 9.745, 12.369], [3.892, 2.138, 5.752], [4.679, 3.568, 7.764], [0.535, 7.675, 8.11], [0.061, 2.708, 6.301], [6.345, 2.566, 12.098], [7.195, 4.681, 5.803], [7.486, 8.92, 6.39], [1.434, 8.998, 8.354], [0.747, 5.16, 5.29], [7.008, 6.062, 15.313], [3.81, 9.864, 5.93], [10.338, 7.208, 9.452], [6.228, 8.378, 12.725], [0.773, 4.458, 12.651], [1.999, 2.448, 11.486], [7.202, 4.192, 7.341], [10.064, 4.243, 5.952], [9.418, 9.253, 13.641], [3.307, 6.106, 11.165], [5.148, 2.332, 8.693], [7.341, 6.294, 5.742], [0.371, 0.977, 8.557], [2.178, 3.68, 12.52], [2.162, 0.082, 10.289], [2.702, 7.331, 5.418], [9.688, 4.899, 7.403], [8.979, 2.593, 8.377], [5.714, 4.137, 5.325], [1.729, 6.277, 10.808], [3.348, 4.627, 11.892], [8.405, 4.79, 9.756], [9.943, 1.676, 7.425], [3.764, 7.255, 12.152], [5.21, 1.019, 7.706], [3.52, 0.545, 12.602], [10.516, 1.115, 23.408], [8.159, 4.013, 17.137], [10.694, 10.443, 19.685], [1.767, 3.508, 21.392], [3.519, 4.926, 21.873], [1.766, 2.263, 22.98], [8.772, 7.508, 22.983], [9.299, 9.446, 15.97], [7.018, 4.927, 21.872], [8.688, 0.56, 18.962], [5.438, 9.795, 17.426], [8.6, 3.798, 19.102], [2.137, 9.162, 14.398], [5.228, 5.882, 19.224], [4.852, 4.195, 14.806], [8.778, 8.757, 21.4], [9.914, 2.207, 18.269], [1.768, 6.036, 21.593], [10.519, 10.172, 21.886], [1.77, 8.758, 21.4], [1.486, 5.847, 19.187], [3.356, 5.038, 19.69], [10.522, 8.804, 23.362], [3.518, 8.806, 23.356], [8.768, 2.261, 22.978], [3.516, 3.558, 23.348], [9.708, 6.094, 14.223], [5.934, 1.083, 16.522], [10.517, 3.557, 23.353], [5.267, 0.788, 21.589], [10.788, 7.495, 19.764], [6.987, 6.231, 11.512], [7.072, 5.034, 19.749], [4.197, 7.561, 19.157], [6.349, 4.278, 16.101], [2.207, 7.99, 15.975], [5.27, 6.04, 21.585], [7.969, 0.585, 17.007], [7.015, 3.557, 23.344], [2.382, 2.368, 16.94], [3.516, 10.174, 21.882], [8.809, 7.551, 19.232], [3.523, 6.363, 23.401], [5.301, 2.766, 17.221], [8.77, 0.784, 21.594], [10.461, 4.61, 19.818], [10.279, 0.609, 15.56], [3.386, 10.096, 19.715], [3.517, 1.118, 23.404], [6.948, 2.418, 15.187], [1.766, 0.786, 21.595], [5.265, 3.514, 21.389], [7.017, 10.175, 21.881], [9.118, 9.077, 18.052], [7.019, 6.364, 23.4], [6.672, 7.506, 18.811], [8.774, 3.508, 21.392], [8.77, 6.037, 21.589], [1.662, 9.055, 19.086], [5.263, 9.216, 19.288], [5.266, 2.264, 22.974], [5.271, 7.51, 22.979], [10.518, 6.362, 23.405], [10.519, 4.923, 21.877], [7.599, 2.153, 19.348], [1.77, 7.509, 22.984], [7.101, 10.028, 19.8], [7.02, 8.806, 23.353], [1.198, 4.715, 17.554], [5.269, 8.762, 21.397], [7.015, 1.117, 23.402], [10.409, 5.793, 16.203], [9.049, 2.315, 16.049], [9.3, 6.233, 17.898], [4.106, 8.925, 13.426], [5.976, 7.633, 16.536], [1.998, 7.309, 17.956], [10.143, 3.845, 14.927], [7.531, 8.739, 15.448], [3.052, 4.272, 16.052], [5.117, 5.51, 17.289], [7.964, 7.396, 13.804], [1.588, 2.288, 18.986], [4.958, 2.393, 13.645], [8.632, 4.326, 12.526], [1.814, 6.032, 15.463], [0.922, 0.399, 12.653], [4.162, 7.88, 15.446], [6.835, 0.359, 10.734], [1.877, 9.743, 17.211], [4.694, 0.683, 15.025], [2.066, 0.836, 15.171]]}, "run_times": ["melt and quench of 2 cells with the learned potential PET-MAD, 64 runs (164 atoms): 2,254 to 5,238 s each on 4 vCPUs (AMD EPYC, Intel Xeon).", "r²SCAN relaxation, 128 runs (164 atoms): 128 to 759 s each on 16 vCPUs (AMD EPYC, Intel Xeon).", "HSE06 single point, 4 runs (164 atoms): 476 to 512 s each on 16 vCPUs (AMD EPYC)."]}